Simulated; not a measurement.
{"formula": "NiP2", "space_group": "Pnnm", "property": "optical response and colour of a metal", "method": {"name": "r²SCAN", "program": "dft", "known_error": "In our tests on 21 metals, its reflectance near 633 nm missed the measured one by 4 percentage points in the median, but by 19 to 28 in copper, TiN and AuAl₂, and in an earlier test by 38 in VN."}, "notes": ["The spectrum is that of independent particles, without local fields or spin–orbit coupling. The free electrons' damping isn't calculated, but taken as 0.1 eV. The transitions between bands are smeared by 0.1 eV, and their lifetimes, which would smooth peaks and dips, are left out.", "A reflectance is a flat surface's at normal incidence, and the colour is that of its mirror reflection in daylight. They and ε are means over polarisations. The film is free-standing and has that mean ε, and the sunlight is AM1.5G. The sphere is far smaller than the wavelength, and a value for a range is a mean over photon energy.", "The lowest plasmon is taken as the first energy at which ε₁ rises through zero with an ε₂ under 2, or under 5 if that zero is sharp. The strongest peak of energy loss can lie far higher. Over 8 eV ε₁ often grazes zero, so the plasmon can be many eV wide, and another zero could have counted. Its energy hasn't been tested against measurement."], "structure": {"cell": {"a": 4.364, "b": 5.449, "c": 3.461}, "sites": [["Ni", "2a", 0, 0, 0], ["P", "4g", 0.2002, 0.3789, 0]], "relaxed_in": "r²SCAN", "starting_structure": "a calculated one from the Alexandria database"}, "values": {"unscreened_plasma_energy_of_free_electrons_eV": 2.63, "least_unscreened_plasma_energy_over_polarisations_eV": 2.41, "polarisation_of_plasmon_and_onset": "along c", "lowest_plasmon_eV": 22.07, "interband_onset_eV": null, "reflectance_percent": {"450 nm": 56, "550 nm": 54, "633 nm": 56, "650 nm": 55}, "permittivity_at_633_nm": {"ε1": 18, "ε2": 30}, "interband_ε2": {"0.5 eV": 4.0, "0.75 eV": 6.3, "1 eV": 6.5, "1.25 eV": 16, "1.5 eV": 25, "2 eV": 29, "3 eV": 26, "5 eV": 9.8}, "colour_CIELAB": {"L*": 79, "a*": 2, "b*": -1, "C*": 2}, "sunlight_absorbed_by_an_opaque_piece_percent": 47, "daylight_through_a_10_nm_film_percent": 15, "width_of_hyperbolic_range_eV": 0.0, "absorption_of_a_small_sphere_in_water_um2_per_um3": {"400 to 700 nm": 7.5, "700 to 1350 nm": 1.8}, "mean_interband_ε2_from_800_to_2500_nm": 11}, "ground_state": {"method": "r²SCAN", "program": "dft", "energy_above_hull_meV_per_atom": 0, "magnetic_order": "none"}, "notes_on_the_results": {"notes": ["The free electrons' plasma energy is 2.63 eV (2.6 along a, 2.4 along b and 2.9 along c). The plasmon is given for light polarised along c, where the crystal conducts best. That polarisation's ε₁ first rises through zero at 0.50 eV, but with an ε₂ of 12 that is too damped to count as a plasmon. The lowest zero that is sharp, or has little loss, is the plasmon at 22.07 eV.", "Up to 8 eV, the mean ε₂ of the transitions between bands has local peaks of 30 at 2.0 eV and 30 at 2.8 eV. For light polarised along c, the ε₂ of the transitions between bands is already over 1 at 0.3 eV, the lowest energy that is looked at, so no onset is given. A clear window, in which it stays under 1 just above the plasmon, is looked for only where the plasmon lies under 5 eV.", "At 633 nm, depending on the polarisation, it reflects 56% along a, 52% along b and 60% along c, a contrast of 8 points.", "The absorption of a small sphere of it in water has no strong, clear peak between 0.5 and 5 eV, but rises to 54 μm² per μm³ by 5 eV. The sphere's plasmon needs ε₁ near −3.5 and a small ε₂.", "From 6.55 eV to 7.72 eV, ε₁ is negative for one polarisation and positive for another, and that is the widest of several such stretches. But to count as hyperbolic it has to be larger in size than ε₂ in both, and no such range is 0.05 eV wide. Within that stretch it comes nearest at 7.52 eV, where ε is −2.1 + 7.0i along a, −1.7 + 7.8i along b and 1.3 + 6.4i along c."]}, "run_times": {"this_property": ["r²SCAN single point with independent-particle optics (6 atoms, 756 k-points, 378-point k-mesh for the optics, 67 bands, k·p interpolation between the k-points): 61 s on 4 vCPUs (Intel Xeon)."]}}